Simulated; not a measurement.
{"formula": "Ca4P2Se", "space_group": "Fd-3m", "property": "effective masses", "method": {"name": "r²SCAN+rVV10 without spin–orbit coupling or phonons, as the bare bands' conductivity masses, averaged over each edge's carriers at 300 K", "program": "The DFT code and BoltzTraP2 26.3.1", "known_error": "In our tests against HSE06 with spin–orbit coupling, r²SCAN's mean masses were 8% off for the electrons of 12 semiconductors and 13% off for the holes of nine, which were mostly too light."}, "notes": ["The distance to the next band is the least at one k-point, among the states within 0.1 eV of the edge.", "The remaining notes are on the crystal's structure and ground state.", "The gap in r²SCAN+rVV10 is typically 20 to 30% too narrow, by our tests."], "structure": {"origin_choice": 2, "cell": {"a": 12.003}, "sites": [["Ca", "32e", 0.2355, 0.2355, 0.2355], ["P", "16c", 0, 0, 0], ["Se", "8b", 0.375, 0.375, 0.375]], "relaxed_in": "r²SCAN+rVV10", "starting_structure": "a calculated one from the Alexandria database"}, "values": {"electron_mass_mₑ": 0.51, "electron_density_of_states_mass_mₑ": 0.49, "effective_density_of_conduction_states_at_300_K_per_cm3": 8.6e+18, "conduction_bottom_at": "Γ", "distance_to_the_next_conduction_band_eV": 0.93, "hole_mass_mₑ": 2.4, "hole_density_of_states_mass_mₑ": 19, "effective_density_of_valence_states_at_300_K_per_cm3": 2.1e+21, "valence_top_at": "L", "distance_to_the_next_valence_band_eV": 0.0}, "ground_state": {"method": "r²SCAN+rVV10", "program": "dft", "energy_above_hull_meV_per_atom": 96, "magnetic_order": "none"}, "notes_on_the_results": {"notes": ["The valence band comes within 0.02 eV of its top at Γ too."]}, "run_times": {"this_property": ["r²SCAN+rVV10 single point with band energies, 2 runs (14 atoms, 3×3×3 k-mesh): 10 s (bands at 1 k-point) and 11 s (bands at 10 k-points) on 4 vCPUs (AMD EPYC).", "r²SCAN+rVV10 single point with band energies, 5 runs (14 atoms, 3×3×3 k-mesh): from 13 s (bands at 65 k-points) to 24 s (bands at 320 k-points) on 16 vCPUs (AMD EPYC), summing to 90 s.", "BoltzTraP2, band interpolation and Boltzmann transport (14 atoms, 7 bands, 513 irreducible k-points): 10 s on 4 vCPUs (AMD EPYC).", "Together these used 26 vCPU-minutes."]}}